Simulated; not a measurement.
{"formula": "Rb2Al2O(PO4)2", "space_group": "P-1", "property": "effective masses", "method": {"name": "r²SCAN without spin–orbit coupling or phonons, as the bare bands' conductivity masses, averaged over each edge's carriers at 300 K", "program": "The DFT code and BoltzTraP2 26.3.1", "known_error": "We have no test on bands as narrow as its holes', whose masses depend strongly on the functional, and whose real carriers often hop as small polarons, while in our tests the electrons' masses of 12 semiconductors were 8% off HSE06's."}, "notes": ["A carrier's mass is the harmonic mean over directions.", "The distance to the next band is the least at one k-point, among the states within 0.1 eV of the edge.", "Coordinates of k are in the reciprocal axes of the conventional cell.", "The remaining notes are on the crystal's structure and ground state.", "The gap in r²SCAN is typically 20 to 30% too narrow, by our tests."], "values": {"electron_mass_mₑ": 0.49, "electron_masses_by_direction_mₑ": {"at 8° from the normal to the ac plane": 0.46, "at 20° from [10−1]": 0.5, "at 9° from [101]": 0.51}, "electron_density_of_states_mass_mₑ": 0.49, "effective_density_of_conduction_states_at_300_K_per_cm3": 8.5e+18, "conduction_bottom_at": "Γ", "distance_to_the_next_conduction_band_eV": 2.46, "hole_mass_mₑ": 9.8, "hole_masses_by_direction_mₑ": {"at 8° from [1−10]": 6.8, "at 23° from [11−1]": 8.8, "at 19° from the normal to the ab plane": 23}, "hole_density_of_states_mass_mₑ": 9.7, "effective_density_of_valence_states_at_300_K_per_cm3": 7.6e+20, "valence_top_at": "zone-boundary point k = (−0.5, 0.5, 0.5)", "distance_to_the_next_valence_band_eV": 0.01}, "structure": {"cell": {"a": 4.858, "b": 7.076, "c": 7.688, "alpha": 97.11, "beta": 107.3, "gamma": 108.62}, "sites": [["Rb", "2i", 0.2138, 0.8061, 0.6511], ["Al", "2i", 0.1642, 0.2383, 0.9721], ["P", "2i", 0.3832, 0.6564, 0.2369], ["O", "1a", 0, 0, 0], ["O", "2i", 0.0701, 0.6866, 0.2063], ["O", "2i", 0.3027, 0.4208, 0.1882], ["O", "2i", 0.3947, 0.2393, 0.5675], ["O", "2i", 0.5058, 0.7464, 0.087]], "relaxed_in": "r²SCAN", "starting_structure": "a calculated one from the Open Quantum Materials Database"}, "ground_state": {"method": "r²SCAN", "program": "dft", "energy_above_hull_meV_per_atom": 11, "magnetic_order": "none"}, "run_times": {"this_property": ["r²SCAN single point with band energies, 5 runs (15 atoms, 48 k-points): from 6 s (bands at 253 k-points) to 14 s (bands at 320 k-points) on 16 vCPUs (Intel Xeon), summing to 55 s.", "BoltzTraP2, band interpolation and Boltzmann transport (15 atoms, 6 bands, 652 irreducible k-points): 13 s on 4 vCPUs (Intel Xeon).", "Together these used 16 vCPU-minutes."]}}